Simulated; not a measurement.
{"formula": "CaCePt4", "space_group": "F-43m", "property": "optical response and colour of a metal", "method": {"name": "r²SCAN", "program": "dft", "known_error": "In our tests on 21 metals, its reflectance near 633 nm missed the measured one by 4 percentage points in the median, but by 19 to 28 in copper, TiN and AuAl₂, and in an earlier test by 38 in VN."}, "notes": ["The spectrum is that of independent particles, without local fields or spin–orbit coupling. The free electrons' damping isn't calculated, but taken as 0.1 eV. The transitions between bands are smeared by 0.1 eV, and their lifetimes, which would smooth peaks and dips, are left out.", "A reflectance is a flat surface's at normal incidence, and the colour is that of its mirror reflection in daylight. They and ε are means over polarisations. The film is free-standing and has that mean ε, and the sunlight is AM1.5G. The sphere is far smaller than the wavelength, and a value for a range is a mean over photon energy. The dip is the lowest clear local minimum from 390 to 750 nm, and its place is only rough.", "These are the figures of the magnetic order that is given, and can change much with that order. The plasma energy and colour can be far off if the moments are false. Correlation, which makes the electrons of a narrow f band heavier, is left out, so the real plasma energies are probably lower. r²SCAN misplaces the f levels of Ce, so the transitions from or to them are unreliable.", "The lowest plasmon is taken as the first energy at which ε₁ rises through zero with an ε₂ under 2, or under 5 if that zero is sharp. The strongest peak of energy loss can lie far higher. Over 8 eV ε₁ often grazes zero, so the plasmon can be many eV wide, and another zero could have counted. Its energy hasn't been tested against measurement.", "The remaining notes are on the crystal's structure and ground state.", "r²SCAN leaves the 4f electron of trivalent Ce at the Fermi level, which can make an insulator a metal. A partly filled 4f shell has several states in r²SCAN, and a calculation can end in one that is up to 0.1 eV per atom above the lowest.", "r²SCAN can give a metal moments that are too large, or that the real one lacks, and can choose the wrong order."], "caution": "The crystal's structure or ground state is in some doubt; see the notes after the results.", "structure": {"cell": {"a": 7.709}, "sites": [["Ca", "4a", 0, 0, 0], ["Ce", "4c", 0.25, 0.25, 0.25], ["Pt", "16e", 0.6254, 0.6254, 0.6254]], "relaxed_in": "r²SCAN", "starting_structure": "a calculated one from the Alexandria database"}, "values": {"unscreened_plasma_energy_of_free_electrons_eV": 3.75, "lowest_plasmon_eV": 21.96, "interband_onset_eV": null, "reflectance_percent": {"450 nm": 53, "550 nm": 54, "633 nm": 57, "650 nm": 58}, "permittivity_at_633_nm": {"ε1": -3.0, "ε2": 21}, "dip_in_reflectance": {"wavelength_nm": 480, "reflectance_percent": 50}, "interband_ε2": {"0.5 eV": 34, "0.75 eV": 54, "1 eV": 44, "1.25 eV": 29, "1.5 eV": 30, "2 eV": 21, "3 eV": 16, "5 eV": 6.6}, "plasmonic_quality_−ε1/ε2_at_633_nm": 0.14, "colour_CIELAB": {"L*": 79, "a*": 3, "b*": 2, "C*": 4}, "sunlight_absorbed_by_an_opaque_piece_percent": 40, "daylight_through_a_10_nm_film_percent": 24, "absorption_of_a_small_sphere_in_water_um2_per_um3": {"400 to 700 nm": 15, "700 to 1350 nm": 4.7}, "mean_interband_ε2_from_800_to_2500_nm": 40}, "ground_state": {"method": "r²SCAN", "program": "dft", "energy_above_hull_meV_per_atom": 0, "magnetic_order": "antiferromagnetic", "kind_of_order_is_decided_in_this_method": false}, "notes_on_the_results": {"notes": ["The DFT code found the electrons' ground state again for the spectrum, with its own PAW datasets, at the structure that an earlier build had relaxed. The spectrum's ε₁ includes, at each photon energy, the part from the empty bands above those that are summed, and from the atoms' cores where their datasets allow that.", "The mean ε₁ first rises through zero at 0.61 eV, but with an ε₂ of 47 that is too damped to count as a plasmon. The lowest zero that is sharp, or has little loss, is the plasmon at 21.96 eV.", "Up to 8 eV, the mean ε₂ of the transitions between bands has a local peak of 56 at 0.8 eV. It is already over 1 at 0.3 eV, the lowest energy that is looked at, so no onset is given. A clear window, in which it stays under 1 just above the plasmon, is looked for only where the plasmon lies under 5 eV.", "The absorption of a small sphere of it in water has no strong, clear peak between 0.5 and 5 eV, but rises to 76 μm² per μm³ by 5 eV. The sphere's plasmon needs ε₁ near −3.5 and a small ε₂.", "The remaining notes are on the crystal's structure and ground state.", "The magnetic order is undecided, since the states that were compared may fill their orbitals differently."]}, "run_times": {"this_property": ["r²SCAN single point with independent-particle optics (12 atoms, 392 k-points, 142 empty bands, k·p interpolation between 196 of the k-points, spin-polarised): 2.4 min on 16 vCPUs (Intel Xeon)."]}}